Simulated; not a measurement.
{"series": "Ions by the loss of NMe2 from Hf(NH2)(NMe2)ₙ, in the gas", "what_changes": "the number of NMe2 ligands, n", "about": "These values are gathered from the members' own records, and the series may have further members that aren't given here. A pair of members is compared in the methods that have both. The methods disagree on it if two put it in opposite orders, each by more than any stated margin, and it's otherwise too close to tell if one is within that margin. Signs are counted likewise. A percentage is null where the mean size is within the margin. Agreement between methods doesn't show that they're right.", "quantities": [{"quantity": "the threshold at 0 K of dissociative attachment, with the electron on what is lost, in eV", "methods_and_checks": ["A threshold is the least energy that an electron has to bring for the parts at rest, with no barrier or resonance calculated, and a negative one means that the step gives out energy. Single points in PySCF, in a triple-zeta basis with diffuse functions (quadruple zeta for CCSD(T)), on ωB97X-D3(BJ) structures, with a shared spin–orbit shift and, unless the value is vertical, zero-point energy. A member may never have been made. Each ion has the lowest form that any start reached. Other isomers weren't searched for, and may lie lower. Thresholds of attachment aren't checked against measurements."], "members": [{"member": "e⁻ + Hf(NH2)(NMe2) → Hf(NH2) + NMe2⁻", "ωB97M-V": 3.41, "PBE0-D3(BJ)": 3.45, "r²SCAN-D4": 3.27, "B2GP-PLYP-D3(BJ)": 3.61, "CCSD(T)": 3.53}, {"member": "e⁻ + Hf(NH2)(NMe2)2 → Hf(NH2)(NMe2) + NMe2⁻", "ωB97M-V": 3.22, "PBE0-D3(BJ)": 3.41, "r²SCAN-D4": 3.64, "B2GP-PLYP-D3(BJ)": 3.36}, {"member": "e⁻ + Hf(NH2)(NMe2)3 → Hf(NH2)(NMe2)2 + NMe2⁻", "ωB97M-V": 3.64, "PBE0-D3(BJ)": 3.5, "r²SCAN-D4": 3.4, "B2GP-PLYP-D3(BJ)": 3.69}], "agreement": {"margin": 0.05, "all methods": {"on_each_member's_sign": {"agree": 3, "disagree": 0}, "on_each_pair's_order": {"agree": 0, "disagree": 2, "too_close_to_tell": 1}}, "PBE0-D3(BJ) against ωB97M-V": {"on_each_member's_sign": {"agree": 3, "disagree": 0}, "on_each_pair's_order": {"agree": 1, "disagree": 0, "too_close_to_tell": 2}, "mean_difference": 0.03, "mean_absolute_difference_as_percent_of_the_mean_size": 3.6, "mean_absolute_difference_in_changes_between_members_as_percent_of_their_mean_size": 78.6}, "r²SCAN-D4 against ωB97M-V": {"on_each_member's_sign": {"agree": 3, "disagree": 0}, "on_each_pair's_order": {"agree": 1, "disagree": 2}, "mean_difference": 0.0133, "mean_absolute_difference_as_percent_of_the_mean_size": 7.8, "mean_absolute_difference_in_changes_between_members_as_percent_of_their_mean_size": 157.1}, "B2GP-PLYP-D3(BJ) against ωB97M-V": {"on_each_member's_sign": {"agree": 3, "disagree": 0}, "on_each_pair's_order": {"agree": 3, "disagree": 0}, "mean_difference": 0.13, "mean_absolute_difference_as_percent_of_the_mean_size": 3.8, "mean_absolute_difference_in_changes_between_members_as_percent_of_their_mean_size": 35.7}}}, {"quantity": "the threshold at 0 K of dissociative ionisation, in eV", "methods_and_checks": ["A threshold is the least energy that an electron has to bring for the parts at rest, with no barrier or resonance calculated, and a negative one means that the step gives out energy. Single points in PySCF, in a triple-zeta basis with diffuse functions (quadruple zeta for CCSD(T)), on ωB97X-D3(BJ) structures, with a shared spin–orbit shift and, unless the value is vertical, zero-point energy. A member may never have been made. Each ion has the lowest form that any start reached. Other isomers weren't searched for, and may lie lower. The check that follows covers only the members that are marked as within it. On 16 measured thresholds of dissociative ionisation (of halomethanes, three hydrides and three carbonyls), ωB97M-V is off by a mean of 0.25 eV (2.1%), which passes the limit of 3% that was set beforehand, as do its trends."], "members": [{"member": "e⁻ + Hf(NH2)(NMe2) → Hf(NH2)⁺ + NMe2 + 2 e⁻", "note": "In ωB97M-V, Hf(NH2)⁺ is a mixture of spins (⟨S²⟩ is 0.18, against 0.00 for a pure singlet), and no energy is corrected for that.", "ωB97M-V": 10.13, "PBE0-D3(BJ)": 10.1, "r²SCAN-D4": 9.88, "B2GP-PLYP-D3(BJ)": 10.34, "CCSD(T)": 10.36}, {"member": "e⁻ + Hf(NH2)(NMe2)2 → Hf(NH2)(NMe2)⁺ + NMe2 + 2 e⁻", "ωB97M-V": 9.8, "PBE0-D3(BJ)": 9.67, "r²SCAN-D4": 9.69, "B2GP-PLYP-D3(BJ)": 9.8}, {"member": "e⁻ + Hf(NH2)(NMe2)3 → Hf(NH2)(NMe2)2⁺ + NMe2 + 2 e⁻", "ωB97M-V": 9.52, "PBE0-D3(BJ)": 9.32, "r²SCAN-D4": 9.27, "B2GP-PLYP-D3(BJ)": 9.52}], "agreement": {"margin": 0.05, "all methods": {"on_each_member's_sign": {"agree": 3, "disagree": 0}, "on_each_pair's_order": {"agree": 3, "disagree": 0}}, "PBE0-D3(BJ) against ωB97M-V": {"on_each_member's_sign": {"agree": 3, "disagree": 0}, "on_each_pair's_order": {"agree": 3, "disagree": 0}, "mean_difference": -0.12, "mean_absolute_difference_as_percent_of_the_mean_size": 1.2, "mean_absolute_difference_in_changes_between_members_as_percent_of_their_mean_size": 27.9}, "r²SCAN-D4 against ωB97M-V": {"on_each_member's_sign": {"agree": 3, "disagree": 0}, "on_each_pair's_order": {"agree": 3, "disagree": 0}, "mean_difference": -0.203, "mean_absolute_difference_as_percent_of_the_mean_size": 2.1, "mean_absolute_difference_in_changes_between_members_as_percent_of_their_mean_size": 23.0}, "B2GP-PLYP-D3(BJ) against ωB97M-V": {"on_each_member's_sign": {"agree": 3, "disagree": 0}, "on_each_pair's_order": {"agree": 3, "disagree": 0}, "mean_difference": 0.07, "mean_absolute_difference_as_percent_of_the_mean_size": 0.7, "mean_absolute_difference_in_changes_between_members_as_percent_of_their_mean_size": 34.4}}}, {"quantity": "the threshold at 0 K of dissociative attachment, with the electron on what remains, in eV", "methods_and_checks": ["A threshold is the least energy that an electron has to bring for the parts at rest, with no barrier or resonance calculated, and a negative one means that the step gives out energy. Single points in PySCF, in a triple-zeta basis with diffuse functions (quadruple zeta for CCSD(T)), on ωB97X-D3(BJ) structures, with a shared spin–orbit shift and, unless the value is vertical, zero-point energy. A member may never have been made. Each ion has the lowest form that any start reached. Other isomers weren't searched for, and may lie lower. Thresholds of attachment aren't checked against measurements."], "members": [{"member": "e⁻ + Hf(NH2)(NMe2)2 → Hf(NH2)(NMe2)⁻ + NMe2", "ωB97M-V": 3.68, "PBE0-D3(BJ)": 3.64, "r²SCAN-D4": 3.66, "B2GP-PLYP-D3(BJ)": 3.8}, {"member": "e⁻ + Hf(NH2)(NMe2)3 → Hf(NH2)(NMe2)2⁻ + NMe2", "ωB97M-V": 3.94, "PBE0-D3(BJ)": 3.79, "r²SCAN-D4": 3.74, "B2GP-PLYP-D3(BJ)": 3.9}], "agreement": {"margin": 0.05, "all methods": {"on_each_member's_sign": {"agree": 2, "disagree": 0}, "on_each_pair's_order": {"agree": 1, "disagree": 0}}, "PBE0-D3(BJ) against ωB97M-V": {"on_each_member's_sign": {"agree": 2, "disagree": 0}, "on_each_pair's_order": {"agree": 1, "disagree": 0}, "mean_difference": -0.095, "mean_absolute_difference_as_percent_of_the_mean_size": 2.5, "mean_absolute_difference_in_changes_between_members_as_percent_of_their_mean_size": 42.3}, "r²SCAN-D4 against ωB97M-V": {"on_each_member's_sign": {"agree": 2, "disagree": 0}, "on_each_pair's_order": {"agree": 1, "disagree": 0}, "mean_difference": -0.11, "mean_absolute_difference_as_percent_of_the_mean_size": 2.9, "mean_absolute_difference_in_changes_between_members_as_percent_of_their_mean_size": 69.2}, "B2GP-PLYP-D3(BJ) against ωB97M-V": {"on_each_member's_sign": {"agree": 2, "disagree": 0}, "on_each_pair's_order": {"agree": 1, "disagree": 0}, "mean_difference": 0.04, "mean_absolute_difference_as_percent_of_the_mean_size": 2.1, "mean_absolute_difference_in_changes_between_members_as_percent_of_their_mean_size": 61.5}}}]}